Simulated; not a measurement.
{"formula": "LiInRh4O8", "space_group": "F-43m", "property": "orbital make-up of the electronic states", "method": {"name": "r²SCAN, with Löwdin's projections of the states", "program": "our DFT code", "known_error": "In our tests on 61 crystals, our DFT code and VASP agreed within 0.05 eV on a centre and 1 point on a share nine times in ten, but another choice of orbitals often changes a share by 10 to 60% of itself, and typically moves a centre by 0.1 eV, or by 0.3 for an early metal's d and 0.7 for a metal's p."}, "notes": ["Our DFT code projects the states on free atoms' orbitals, made orthogonal by Löwdin's method, and our own script averages over energy, so counts and shares are approximate.", "A shell's centre is the mean energy of the middle 80% of its filled states, over all its element's atoms, and its marks are the means around their 10% and 90% points. Its count includes its share of the bonds, so a formally empty shell has one too.", "What a shell has below the lowest energy that is counted, as in the 2s bands of N, O and F, is left out, so its count can be short.", "Energies are from the valence-band top, and states are counted down to −12 eV, or −17 for In 5s. A shell may have gaps between its marks, so its centre is a mean and needn't be a level. Weight in a distant band can pull a mark far out, and the centre too.", "The shares of the highest filled and the lowest empty state are means over any states that are degenerate with them. Those within 0.3 eV can differ, since a flatter band nearby can outweigh that state.", "The rest of the states lies in shells that aren't named, such as most elements' outer s, or in no orbital, as between the atoms. Most metals' empty p shells aren't projected on, so their neighbours' counts and shares take in part of that weight.", "These states are calculated without spin–orbit coupling, which would split In 5p.", "The remaining notes are on the crystal's structure and ground state.", "The gap of an oxide of Zn, Cd, In or tetravalent Sn in r²SCAN is often half the real one."], "structure": {"cell": {"a": 8.648}, "sites": [["Li", "4a", 0, 0, 0], ["In", "4c", 0.25, 0.25, 0.25], ["Rh", "16e", 0.6272, 0.6272, 0.6272], ["O", "16e", 0.3885, 0.3885, 0.3885], ["O", "16e", 0.8615, 0.8615, 0.8615]], "relaxed_in": "r²SCAN", "starting_structure": "a calculated one from the Materials Cloud three-dimensional crystals database, as copied in the data set Massive Atomic Diversity"}, "values": {"filled_shells": {"In 5s": {"electrons_per_atom": 0.6, "centre_eV": -6.02, "lower_mark_eV": -8.1, "upper_mark_eV": -0.8}, "In 5p": {"electrons_per_atom": 0.7, "centre_eV": -5.49, "lower_mark_eV": -7.0, "upper_mark_eV": -1.5}, "Rh 4d": {"electrons_per_atom": 7.3, "centre_eV": -2.24, "lower_mark_eV": -6.2, "upper_mark_eV": -0.2}, "O 2p": {"electrons_per_atom": 4.9, "centre_eV": -4.69, "lower_mark_eV": -6.6, "upper_mark_eV": -1.6}}, "shares_within_0.3_eV_of_the_valence_band_top_percent": {"Rh 4d": 71, "O 2p": 26, "the rest": 2}, "shares_within_0.3_eV_of_the_conduction_band_bottom_percent": {"Rh 4d": 47, "In 5s": 19, "O 2p": 18, "the rest": 15}, "shares_of_the_highest_filled_state_percent": {"Rh 4d": 66, "O 2p": 33, "the rest": 1}, "shares_of_the_lowest_empty_state_percent": {"Rh 4d": 48, "In 5s": 20, "O 2p": 16, "the rest": 17}}, "ground_state": {"method": "r²SCAN", "program": "our DFT code", "energy_above_hull_meV_per_atom": 5, "magnetic_order": "none"}, "run_times": {"this_property": ["Our DFT code, r²SCAN single point with density of states (14 atoms, 6×6×6 k-mesh, 11×11×11 k-mesh for the density of states): 17 s on 16 vCPUs (AMD EPYC)."]}}